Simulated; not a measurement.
{"formula": "KAs4O6Br", "space_group": "P6/mmm", "property": "electric field gradients and quadrupole couplings", "method": {"name": "r²SCAN+rVV10", "program": "dft", "known_error": "In our tests on 74 crystals, 83 quadrupole couplings of various elements lay typically 10% from the measured ones, and within 25% four times in five, though small ones can be far off."}, "notes": ["The gradients are for atoms at rest. Vzz is the tensor's principal value of largest size. A coupling is the size of eQVzz/h, for the isotope's tabulated quadrupole moment Q (Stone, IAEA, INDC(NDS)-0833, 2021).", "The remaining notes are on the crystal's structure and ground state.", "The gap in r²SCAN+rVV10 is typically 20 to 30% too narrow, by our tests."], "caution": "Some of these results are doubtful; see the notes after them.", "values": {"sites": {"K": {"Vzz_1e21_V_per_m2": 1.48, "asymmetry": 0.0, "isotope": "39K", "quadrupole_coupling_size_MHz": 2.16, "highest_NQR_line_MHz": 1.08}, "As": {"Vzz_1e21_V_per_m2": -25.2, "asymmetry": 0.0, "isotope": "75As", "quadrupole_coupling_size_MHz": 189, "highest_NQR_line_MHz": 94.6}, "O": {"Vzz_1e21_V_per_m2": 9.96, "asymmetry": 0.87, "isotope": "17O", "quadrupole_coupling_size_MHz": 6.17, "highest_NQR_line_MHz": 1.67}, "Br": {"Vzz_1e21_V_per_m2": 1.61, "asymmetry": 0.0, "Vzz_axis": "along c", "isotope": "79Br", "quadrupole_coupling_size_MHz": 12.0, "highest_NQR_line_MHz": 6.01}}}, "structure": {"cell": {"a": 5.252, "c": 8.805}, "sites": [["K", "1a", 0, 0, 0], ["As", "4h", "1/3", "2/3", 0.2908], ["O", "6i", 0.5, 0, 0.1799], ["Br", "1b", 0, 0, 0.5]], "relaxed_in": "r²SCAN+rVV10", "starting_structure": "a measured one from the Crystallography Open Database"}, "ground_state": {"method": "r²SCAN+rVV10", "program": "dft", "energy_above_hull_meV_per_atom": 0, "magnetic_order": "none"}, "notes_on_the_results": {"notes": ["By Löwdin's projections, Br's p orbital along the axis of Vzz holds 1.88 electrons, and the two across it 1.86 each on average. These counts move charge from anions to cations, so they compare only between sites with like neighbours, and to about 0.03 electron. In our tests an imbalance of under 0.2 electron followed the gradient poorly.", "Where the asymmetry is near 1, Vzz's sign and axis say little."]}, "run_times": {"this_property": ["r²SCAN+rVV10 single point with electric field gradients (12 atoms, 245 k-points): 14 s on 4 vCPUs (AMD EPYC).", "r²SCAN+rVV10 single point (12 atoms, 245 k-points): 13 s on 4 vCPUs (AMD EPYC).", "Together these used 1.8 vCPU-minutes."]}}